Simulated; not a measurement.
{"material": "P6₃/mmc MnSb(10-10) on I4₁md NbAs(001)", "family": "joints between two conductors", "design": {"substrate": "NbAs", "film": "MnSb", "fit": 1}, "method": "One abrupt interface between two stoichiometric slabs in vacuum, at 0 K, with the film strained to the substrate. Indices are on the axes of each space group's standard setting. Each crystal was relaxed beforehand in r²SCAN+rVV10 in VASP. The learned potential PET-MAD ranked its faces and endings, and with D3 chose the arrangement, and but for magnetic metals and some other magnets set the film's thinning and inner displacements and each slab's far face, which DFT holds as they are. On earlier builds of our DFT code (PAW, 480 eV, dipole correction), r²SCAN+rVV10 first relaxed up to 6 Å on each side of the interface, and the same atoms of each slab alone, for up to three pairs of endings. The reported pair is the one that then had the highest work of separation less the cost of its two cuts, which is the potential's less what the bare slabs gain in DFT. The (001) of NbAs is cut with its metal outermost. Wherever its bare slab's outer plane isn't yet wholly of As, the method starts that slab again with its outer bilayer slid and turned over, so that each Nb lies over an atom of As in the next bilayer, and each As over one of Nb. The film is then joined to the substrate again. PET-MAD, with D3, tries 48 placings of the two relaxed slabs as rigid bodies, and r²SCAN+rVV10 relaxes the best. That cell ends within 0.05 J/m² of the first, so the first is reported. In the reported joined cell, NbAs's outer plane is still wholly of Nb. The other bare slab is the search's own, and may not be its lowest.", "check_against_measurements": {"summary": "The works were compared with published values for 30 pairs. The 6 pairs of solid elements, whose values rest on estimated surface energies, were 0.27 J/m² off (root mean square), but the 24 of a metal on a carbide, nitride or boride, mostly measured as liquid drops and then raised by 28% (the median by which the solid metals' calculated surface energies exceed their liquids' measured surface tensions), were 1.3 J/m² too high on average, and their differences hardly beat predicting none (1.15 against 1.26 J/m²). The work functions of 41 faces, nearly all of elements, were 0.31 eV off, and 0.11 eV too low on average. Works between other compounds, and the distance, are unchecked. About a fifth of the library was added after this comparison: most of its magnets, ordered alloys and semimetals, every crystal of over 24 atoms, and those with Pr, Nd or a noble gas.", "properties": {"work of separation": {"bar": "missed, with an error in a change of 1.18 J/m², against a bar of 0.45 and 1.44 for predicting no change", "least_change_taken_as_resolved": "1.45 J/m²"}, "contact potential": {"bar": "missed, with an error in a change of 0.41 eV, against a bar of 0.30 and 0.82 for predicting no change", "least_change_taken_as_resolved": "0.45 eV"}}}, "warnings": ["r²SCAN often makes a magnetic metal's moments too large, as it may MnSb's.", "Nothing tests how far the two crystals would react in time, or whether this interface could be grown. Other faces, endings or oxygen contents can give very different values."], "caution": "Some of these results are doubtful; see the notes after them.", "substrate": {"formula": "NbAs", "space_group": "I4_1md", "lattice_lengths_A": [3.454, 3.454, 11.718], "face": "(001)", "cells_in_the_ending": 1, "outer_planes_before_relaxing": "Nb, As at 1.0 Å, Nb at 2.9 Å", "on_the_relaxed_bare_face": "each element's outermost atom lies at a depth of 0.0 Å for As and 1.0 Å for Nb", "bare_work_function_eV": 4.46}, "film": {"formula": "MnSb", "space_group": "P6_3/mmc", "lattice_lengths_A": [4.125, 4.125, 5.763], "face": "(10-10)", "cells_in_the_ending": 1, "outer_planes_before_relaxing": "Sb, Mn₂ at 1.2 Å, Sb at 2.4 Å", "on_the_relaxed_bare_face": "each element's outermost atom lies at a depth of 0.0 Å for Sb and 1.2 Å for Mn", "note": "The lattice lengths are the unstrained crystal's, and the bare levels the strained film's.", "bare_work_function_eV": 4.69}, "fit": "3 cells of MnSb(10-10) on 6 of NbAs(001), with [1-21-3] along [010], in 71.6 Å² and 96 atoms; the film is strained by +3.0% and −2.6% in the plane and −0.2% along its normal", "values": {"work_of_separation_J_per_m2": 0.67, "shortest_distance_across_A": null, "contact_potential_eV": 0.23}, "standard_errors": {}, "definitions": {"work_of_separation_J_per_m2": "The energy to part the interface into two relaxed slabs, with the film still strained.", "shortest_distance_across_A": "The shortest distance between an atom of the substrate and one of the film.", "contact_potential_eV": "The film's work function less the substrate's, on the bare faces that join."}, "search": ["the learned potential PET-MAD, with D3's dispersion, relaxed 32 placings, and has a work of separation of 3.05 J/m² for this one, against its own bare slabs", "NbAs ends, before relaxing and in one cell of its face, in Nb, As at 1.0 Å, Nb at 2.9 Å", "MnSb ends, before relaxing and in one cell of its face, in Sb, Mn₂ at 1.2 Å, Sb at 2.4 Å", "the potential has no spin, and was given V in place of Mn", "in the search, magnetic MnSb kept its bulk's structure throughout"], "other_endings": [], "bonding": null, "magnetism": ["bulk MnSb is ferromagnetic, with 3.8 µB on Mn and 3.7 µB for each formula unit, which came lowest from 6 collinear starts in VASP's r²SCAN before it was relaxed, by 80 meV for each magnetic atom; longer and non-collinear orders weren't tried, and the real crystal's may differ", "in our DFT code, by Hirshfeld's partition and not in VASP's spheres, its magnetic atoms nearest the interface have 3.7 to 3.9 µB on Mn, against 4.0 µB on Mn at the bare face; inside the slab they have 3.8 µB on Mn", "with spins started as in the bulk, the joined cell has 88.9 µB, and its parts 89.8"], "moments_of_the_structures_atoms_bohr_magnetons": [0.0, -0.0, -0.0, 0.0, 0.0, 0.05, -0.0, -0.03, -0.0, 0.0, -0.0, -0.0, 0.0, -0.0, 0.01, -0.25, -0.0, 0.0, -0.0, -0.01, 0.0, 0.04, 0.01, -0.06, -0.0, -0.0, -0.0, -0.0, 0.0, 0.06, 0.01, -0.16, -0.0, 0.0, -0.0, -0.01, 0.0, 0.0, -0.0, -0.1, 0.0, 0.0, -0.0, 0.0, 0.0, 0.05, 0.01, -0.23, -0.3, 4.08, 4.07, -0.1, -0.13, 3.78, 3.77, -0.12, -0.13, 3.75, 3.8, -0.12, -0.11, 3.77, 3.78, -0.04, -0.3, 4.08, 4.07, -0.1, -0.13, 3.77, 3.78, -0.11, -0.12, 3.76, 3.78, -0.13, -0.13, 3.93, 3.7, -0.01, -0.31, 4.08, 4.08, -0.1, -0.13, 3.77, 3.77, -0.11, -0.12, 3.81, 3.75, -0.13, -0.12, 3.75, 3.9, -0.01], "structure": {"cell_A": [[6.907, 0.0, 0.0], [0.0, 10.361, 0.0], [0.0, 0.0, 38.4]], "symbols": "As Nb As Nb As Nb As Nb As Nb As Nb As Nb As Nb As Nb As Nb As Nb As Nb As Nb As Nb As Nb As Nb As Nb As Nb As Nb As Nb As Nb As Nb As Nb As Nb Sb Mn Mn Sb Sb Mn Mn Sb Sb Mn Mn Sb Sb Mn Mn Sb Sb Mn Mn Sb Sb Mn Mn Sb Sb Mn Mn Sb Sb Mn Mn Sb Sb Mn Mn Sb Sb Mn Mn Sb Sb Mn Mn Sb Sb Mn Mn Sb", "substrate_atoms": 48, "positions_from_the_learned_potential_A": [[1.72, 1.72, 6.91], [0.0, 10.35, 7.84], [0.0, 1.72, 9.83], [1.73, 10.36, 10.81], [6.91, 10.36, 12.76], [1.73, 1.74, 13.74], [1.74, 3.5, 15.73], [3.49, 1.84, 16.56], [1.72, 5.17, 6.91], [0.0, 3.45, 7.84], [0.0, 5.17, 9.83], [1.73, 3.45, 10.81], [6.9, 3.45, 12.76], [1.73, 5.16, 13.7], [1.71, 6.87, 15.55], [3.44, 5.2, 16.86], [1.72, 8.63, 6.91], [0.0, 6.9, 7.84], [0.0, 8.63, 9.83], [1.73, 6.9, 10.81], [0.0, 6.91, 12.75], [1.72, 8.65, 13.71], [1.74, 10.35, 15.7], [3.39, 8.52, 16.56], [5.18, 1.72, 6.91], [3.45, 10.35, 7.84], [3.45, 1.72, 9.83], [5.18, 10.36, 10.81], [3.45, 10.36, 12.76], [5.19, 1.72, 13.71], [5.19, 3.49, 15.59], [0.01, 1.68, 16.57], [5.18, 5.17, 6.91], [3.45, 3.45, 7.84], [3.45, 5.17, 9.83], [5.18, 3.45, 10.81], [3.46, 3.45, 12.76], [5.18, 5.21, 13.71], [5.17, 6.88, 15.74], [0.01, 5.21, 16.6], [5.18, 8.63, 6.91], [3.45, 6.9, 7.84], [3.45, 8.63, 9.83], [5.18, 6.9, 10.81], [3.45, 6.91, 12.76], [5.18, 8.61, 13.73], [5.17, 10.34, 15.67], [6.9, 8.64, 16.68], [0.21, 10.34, 31.49], [0.21, 2.57, 30.3], [2.51, 0.85, 30.3], [4.81, 1.71, 29.11], [1.36, 1.71, 27.93], [1.36, 4.3, 26.74], [3.66, 2.57, 26.74], [3.66, 10.34, 25.55], [0.21, 10.34, 24.36], [0.21, 2.57, 23.17], [2.51, 0.85, 23.17], [4.81, 1.71, 21.99], [1.36, 1.71, 20.8], [5.96, 0.85, 19.61], [1.36, 9.48, 19.61], [3.66, 10.34, 18.42], [2.51, 3.44, 31.49], [2.51, 6.03, 30.3], [4.81, 4.3, 30.3], [0.21, 5.16, 29.11], [3.66, 5.16, 27.93], [3.66, 7.75, 26.74], [5.96, 6.03, 26.74], [5.96, 3.44, 25.55], [2.51, 3.44, 24.36], [2.51, 6.03, 23.17], [4.81, 4.3, 23.17], [0.21, 5.16, 21.99], [3.66, 5.16, 20.8], [1.36, 4.3, 19.61], [3.66, 2.57, 19.61], [5.96, 3.44, 18.42], [4.81, 6.89, 31.49], [4.81, 9.48, 30.3], [0.21, 7.75, 30.3], [2.51, 8.62, 29.11], [5.96, 8.62, 27.93], [5.96, 0.85, 26.74], [1.36, 9.48, 26.74], [1.36, 6.89, 25.55], [4.81, 6.89, 24.36], [4.81, 9.48, 23.17], [0.21, 7.75, 23.17], [2.51, 8.62, 21.99], [5.96, 8.62, 20.8], [3.66, 7.75, 19.61], [5.96, 6.03, 19.61], [1.36, 6.89, 18.42]], "relaxed_positions_A": [[1.72, 1.72, 6.91], [0.0, 10.35, 7.84], [0.0, 1.72, 9.83], [1.73, 10.36, 10.81], [6.91, 10.35, 12.77], [1.74, 1.72, 13.77], [1.75, 3.45, 15.75], [3.53, 1.79, 16.65], [1.72, 5.17, 6.91], [0.0, 3.45, 7.84], [0.0, 5.17, 9.83], [1.73, 3.45, 10.81], [6.91, 3.43, 12.76], [1.73, 5.15, 13.72], [1.72, 6.89, 15.59], [3.46, 5.17, 16.74], [1.72, 8.63, 6.91], [0.0, 6.9, 7.84], [0.0, 8.63, 9.83], [1.73, 6.9, 10.81], [0.0, 6.92, 12.76], [1.73, 8.65, 13.74], [1.74, 10.37, 15.76], [3.39, 8.57, 16.65], [5.18, 1.72, 6.91], [3.45, 10.35, 7.84], [3.45, 1.72, 9.83], [5.18, 10.36, 10.81], [3.46, 10.36, 12.77], [5.19, 1.7, 13.74], [5.2, 3.46, 15.6], [0.0, 1.73, 16.66], [5.18, 5.17, 6.91], [3.45, 3.45, 7.84], [3.45, 5.17, 9.83], [5.18, 3.45, 10.81], [3.46, 3.44, 12.76], [5.18, 5.2, 13.73], [5.17, 6.9, 15.76], [0.02, 5.18, 16.6], [5.18, 8.63, 6.91], [3.45, 6.9, 7.84], [3.45, 8.63, 9.83], [5.18, 6.9, 10.81], [3.45, 6.91, 12.76], [5.18, 8.62, 13.77], [5.19, 10.34, 15.76], [6.93, 8.61, 16.68], [0.13, 10.34, 31.41], [0.13, 2.57, 30.22], [2.43, 0.84, 30.22], [4.73, 1.71, 29.03], [1.28, 1.71, 27.85], [1.28, 4.3, 26.66], [3.58, 2.57, 26.66], [3.58, 10.34, 25.47], [0.13, 10.34, 24.28], [0.13, 2.59, 23.12], [2.42, 0.85, 23.1], [4.75, 1.71, 21.93], [1.21, 1.7, 20.73], [5.95, 0.88, 19.47], [1.2, 9.47, 19.4], [3.6, 10.34, 18.8], [2.43, 3.43, 31.41], [2.43, 6.02, 30.22], [4.73, 4.3, 30.22], [0.13, 5.16, 29.03], [3.58, 5.16, 27.85], [3.58, 7.75, 26.66], [5.88, 6.02, 26.66], [5.88, 3.43, 25.47], [2.43, 3.43, 24.28], [2.42, 6.02, 23.11], [4.74, 4.31, 23.11], [0.14, 5.15, 21.87], [3.56, 5.17, 20.74], [1.25, 4.24, 19.39], [3.46, 2.58, 19.66], [5.59, 3.5, 18.49], [4.73, 6.89, 31.41], [4.73, 9.48, 30.22], [0.13, 7.75, 30.22], [2.43, 8.61, 29.03], [5.88, 8.61, 27.85], [5.88, 0.84, 26.66], [1.28, 9.48, 26.66], [1.28, 6.89, 25.47], [4.73, 6.89, 24.28], [4.73, 9.47, 23.09], [0.12, 7.73, 23.11], [2.4, 8.62, 21.92], [5.96, 8.61, 20.72], [3.67, 7.75, 19.63], [5.92, 6.07, 19.48], [1.49, 6.85, 18.46]], "largest_force_eV_per_A": 0.066}, "notes_on_the_results": {"warnings": ["Alone, the slab of NbAs has rearranged, moving an atom of Nb by 2.1 Å. Its bare levels are that slab's, and the work is measured against it.", "The new slab is one more start, and not a search of the face's reconstructions, and the second joined cell is one more placing. A lower joined cell would have a higher work, and could have another line-up and dipole. The comparison with measurements had each search's own bare slabs and joined cell, so it doesn't test a work that is found this way.", "The two joined cells are within 0.15 J/m² of each other, so either may form."], "why_null": "Values of shortest_distance_across_A and bonding that aren't known to be sound are left out."}, "run_times": ["structure search with the learned potential PET-MAD and D3 (96 atoms): 151 s on 16 vCPUs (AMD EPYC).", "r²SCAN+rVV10 relaxation of a slab in our DFT code, 3 runs (48 to 96 atoms): 138 to 916 s each on 16 vCPUs (AMD EPYC).", "r²SCAN+rVV10 single point of a slab in our DFT code (96 atoms): 476 s on 60 vCPUs (Intel Xeon).", "r²SCAN+rVV10 single point of a slab in our DFT code, 2 runs (48 atoms): 83 to 214 s each on 16 vCPUs (AMD EPYC).", "r²SCAN+rVV10 single point of a slab, with spin, in our DFT code, 2 runs (96 atoms): 282 to 386 s each on 32 vCPUs (AMD EPYC, Intel Xeon).", "r²SCAN+rVV10 single point of a slab in our DFT code, 2 runs (48 atoms): 79 to 97 s each on 8 vCPUs (AMD EPYC).", "r²SCAN+rVV10 single point of a slab, with spin, in our DFT code (48 atoms): 118 s on 16 vCPUs (AMD EPYC).", "r²SCAN+rVV10 relaxation of a slab in our DFT code (48 atoms): 65 s on 8 vCPUs (AMD EPYC).", "search of a film's placings with the learned potential PET-MAD and D3 (96 atoms): 49 s on 16 vCPUs (AMD EPYC).", "r²SCAN+rVV10 relaxation of a slab in our DFT code (96 atoms): 880 s on 16 vCPUs (Intel Xeon)."]}